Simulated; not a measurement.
{"series": "Planar faults in wurtzite CdSe", "what_changes": "the fault or slip", "about": "These values are gathered from the members' own records, and the series may have further members that aren't given here. A pair of members is compared in the methods that have both. The methods disagree on it if two put it in opposite orders, each by more than any stated margin, and it's otherwise too close to tell if one is within that margin. Signs are counted likewise. A percentage is null where the mean size is within the margin. Agreement between methods doesn't show that they're right.", "quantities": [{"quantity": "the fault's energy, in mJ/m²", "methods_and_checks": [{"for": ["I1 stacking fault on (0 0 0 1)", "I2 stacking fault on (0 0 0 1)", "I3 (T2) stacking fault on (0 0 0 1)", "extrinsic stacking fault on (0 0 0 1)", "inclusion of four cubically stacked layers on (0 0 0 1)"], "about": "r²SCAN relaxed a member in the DFT code, with plane waves and PAW, and any other functional is a single point on that structure, scaled to its own volume but for HSE06 and TASK. Against measured intrinsic, I2 and single Shockley faults in 20 semiconductors, the median error was 10% (6 mJ/m²) in r²SCAN, 11% in HSE06, 18% in PBEsol and 29% in LDA. r²SCAN missed by a factor of 1.7 to 4.6 in ZnO, where it was low, and in GaN, InN, BeO, ZnS and ZnSe, where it was high. Other stackings' energies weren't checked."}, {"for": ["inversion domain boundary of the type IDB* on (1 0 -1 0)", "inversion domain boundary of the type IDB* on (1 1 -2 0)", "prismatic stacking fault on (1 1 -2 0), with a shift of 1/2[1 -1 0 1]"], "about": "r²SCAN relaxed a member in the DFT code, with plane waves and PAW, and any other functional is a single point on that structure, scaled to its own volume but for HSE06 and TASK. Boundaries of this sort haven't been checked against measurements."}], "members": [{"member": "I1 stacking fault on (0 0 0 1)", "r2SCAN": 0.6, "HSE06": 0.3, "PBEsol": -1.6, "LDA": -3.1}, {"member": "I2 stacking fault on (0 0 0 1)", "r2SCAN": 1.3, "HSE06": 1.0, "PBEsol": -3.0, "LDA": -6.0}, {"member": "I3 (T2) stacking fault on (0 0 0 1)", "r2SCAN": 1.2, "HSE06": 0.8, "PBEsol": -3.1, "LDA": -6.1}, {"member": "extrinsic stacking fault on (0 0 0 1)", "r2SCAN": 1.9, "HSE06": 1.5, "PBEsol": -4.7, "LDA": -9.2}, {"member": "inclusion of four cubically stacked layers on (0 0 0 1)", "r2SCAN": 2.6, "HSE06": 2.0, "PBEsol": -6.1, "LDA": -12.0}, {"member": "inversion domain boundary of the type IDB* on (1 0 -1 0)", "r2SCAN": 93.6, "HSE06": 86.5, "PBEsol": 93.2, "LDA": 110.0}, {"member": "inversion domain boundary of the type IDB* on (1 1 -2 0)", "r2SCAN": 110.0, "HSE06": 102.0, "PBEsol": 110.0, "LDA": 129.0}, {"member": "prismatic stacking fault on (1 1 -2 0), with a shift of 1/2[1 -1 0 1]", "r2SCAN": 223.0, "HSE06": 212.0, "PBEsol": 210.0, "LDA": 245.0}], "agreement": {"margin": 2.0, "all methods": {"on_each_member's_sign": {"agree": 3, "disagree": 1, "too_close_to_tell": 4}, "on_each_pair's_order": {"agree": 18, "disagree": 0, "too_close_to_tell": 10}}, "HSE06 against r2SCAN": {"on_each_member's_sign": {"agree": 3, "disagree": 0, "too_close_to_tell": 5}, "on_each_pair's_order": {"agree": 18, "disagree": 0, "too_close_to_tell": 10}, "mean_difference": -3.51, "mean_absolute_difference_as_percent_of_the_mean_size": 6.5, "mean_absolute_difference_in_changes_between_members_as_percent_of_their_mean_size": 5.6}, "PBEsol against r2SCAN": {"on_each_member's_sign": {"agree": 3, "disagree": 1, "too_close_to_tell": 4}, "on_each_pair's_order": {"agree": 18, "disagree": 0, "too_close_to_tell": 10}, "mean_difference": -4.94, "mean_absolute_difference_as_percent_of_the_mean_size": 9.1, "mean_absolute_difference_in_changes_between_members_as_percent_of_their_mean_size": 6.1}, "LDA against r2SCAN": {"on_each_member's_sign": {"agree": 3, "disagree": 1, "too_close_to_tell": 4}, "on_each_pair's_order": {"agree": 18, "disagree": 0, "too_close_to_tell": 10}, "mean_difference": 1.68, "mean_absolute_difference_as_percent_of_the_mean_size": 23.4, "mean_absolute_difference_in_changes_between_members_as_percent_of_their_mean_size": 20.2}}}, {"quantity": "the narrowing of the gap in the repeated cell, in eV", "methods_and_checks": ["Repeating the fault confines an edge that it doesn't bind, which lessens a narrowing or makes it negative. A lone fault has no such part. r²SCAN relaxed a member in the DFT code, with plane waves and PAW, and any other functional is a single point on that structure, scaled to its own volume but for HSE06 and TASK. Against 12 measured falls of an exciton's energy at stacking faults, HSE06's narrowing had a median error of 23% (0.03 eV). It was within 15% for six of seven faults in 4H-SiC and 78% too large for the (4,1) fault, and 31 to 52% too small in GaN, ZnO and GaAs. Other boundaries' levels weren't checked. Cells half as long again moved five narrowings by 0.02 eV (14%) on average, and more than doubled 3C-SiC's, which is polar."], "members": [{"member": "I1 stacking fault on (0 0 0 1)", "HSE06": 0.006, "r2SCAN": 0.006, "TASK": 0.009}, {"member": "I2 stacking fault on (0 0 0 1)", "HSE06": 0.014, "r2SCAN": 0.015, "TASK": 0.021}, {"member": "I3 (T2) stacking fault on (0 0 0 1)", "HSE06": 0.013, "r2SCAN": 0.014, "TASK": 0.019}, {"member": "extrinsic stacking fault on (0 0 0 1)", "HSE06": 0.023, "r2SCAN": 0.024, "TASK": 0.035}, {"member": "inclusion of four cubically stacked layers on (0 0 0 1)", "HSE06": 0.032, "r2SCAN": 0.034, "TASK": 0.049}, {"member": "inversion domain boundary of the type IDB* on (1 0 -1 0)", "HSE06": -0.017, "r2SCAN": -0.015, "TASK": -0.012}, {"member": "inversion domain boundary of the type IDB* on (1 1 -2 0)", "HSE06": -0.018, "r2SCAN": -0.016, "TASK": -0.017}, {"member": "prismatic stacking fault on (1 1 -2 0), with a shift of 1/2[1 -1 0 1]", "HSE06": 0.032, "r2SCAN": 0.029, "TASK": 0.047}], "agreement": {"margin": 0.01, "all methods": {"on_each_member's_sign": {"agree": 7, "disagree": 0, "too_close_to_tell": 1}, "on_each_pair's_order": {"agree": 19, "disagree": 0, "too_close_to_tell": 9}}, "r2SCAN against HSE06": {"on_each_member's_sign": {"agree": 7, "disagree": 0, "too_close_to_tell": 1}, "on_each_pair's_order": {"agree": 19, "disagree": 0, "too_close_to_tell": 9}, "mean_difference": 0.00075, "mean_absolute_difference_as_percent_of_the_mean_size": 7.7, "mean_absolute_difference_in_changes_between_members_as_percent_of_their_mean_size": 7.4}, "TASK against HSE06": {"on_each_member's_sign": {"agree": 7, "disagree": 0, "too_close_to_tell": 1}, "on_each_pair's_order": {"agree": 19, "disagree": 0, "too_close_to_tell": 9}, "mean_difference": 0.00825, "mean_absolute_difference_as_percent_of_the_mean_size": 42.6, "mean_absolute_difference_in_changes_between_members_as_percent_of_their_mean_size": 30.0}}}]}